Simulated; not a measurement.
{"formula": "CsGaTe2", "space_group": "C2/c", "property": "surface energy and band edges", "of": {"face": "(0 0 1)", "termination": "2 Te, with Cs at 0.36 Å beneath it as cut"}, "method": {"name": "r²SCAN+rVV10 on a slab, with HSE06 for the band edges that are marked so", "program": "dft", "known_error": "In our tests on ten faces, ionisation energies were on average 0.4 eV off in HSE06 and 0.8 in r²SCAN, and up to 1.1 and 1.7 too low (MgO), and seven faces' affinities 0.3 and 0.4 eV off on average, and up to 0.9 and 1.2; the surface energy is untested."}, "notes": ["The cut breaks 11.4 Cs–Te (3.80 to 3.92 Å) bonds per nm², for the two new faces together.", "The slab is bare and stoichiometric. A learned potential (PET-OMat) chose its cut and starting positions, from which r²SCAN+rVV10 relaxed it, with its middle held. A reconstruction may have been missed.", "The remaining notes are on the crystal's structure and ground state.", "The gap in r²SCAN+rVV10 is typically 20 to 30% too narrow, by our tests.", "With spin–orbit coupling a gap in r²SCAN+rVV10 is usually too narrow, so it needn't be nearer the real one than the gap without."], "caution": "The crystal's structure or ground state is in some doubt; see the notes after the results.", "values": {"surface_energy_J_per_m2": 0.22, "ionisation_energy_eV": 4.37, "electron_affinity_eV": 2.55, "ionisation_energy_hse06_eV": 4.63, "electron_affinity_hse06_eV": 2.34, "gap_at_face_eV": 1.82, "tensile_surface_stress_averaged_over_directions_N_per_m": 0.1, "outer_atoms_move_out_from_slab_middle_A": {"Te": 0.06}}, "structure": {"cell": {"a": 11.857, "b": 11.857, "c": 17.959, "beta": 99.49}, "sites": [["Cs", "8f", 0.0375, 0.1872, 0.4001], ["Cs", "8f", 0.2143, 0.4374, 0.1067], ["Ga", "8f", 0.1038, 0.1887, 0.6703], ["Ga", "8f", 0.1438, 0.4365, 0.8291], ["Te", "4e", 0, 0.4259, 0.25], ["Te", "4e", 0, 0.9485, 0.25], ["Te", "8f", 0.0433, 0.313, 0.9213], ["Te", "8f", 0.2077, 0.0622, 0.5802], ["Te", "8f", 0.2388, 0.1875, 0.2503]], "relaxed_in": "r²SCAN+rVV10", "starting_structure": "a measured one from the Crystallography Open Database", "slab": {"atoms": 64, "thickness_A": 35.4, "surface_cell": {"a": 8.38, "b": 8.38, "gamma": 90.0}}}, "ground_state": {"method": "r²SCAN+rVV10", "program": "dft", "energy_above_hull_meV_per_atom": 0, "magnetic_order": "none"}, "notes_on_the_results": {"notes": ["The values leave out spin–orbit coupling, which takes the crystal's gap from 1.82 to 1.69 eV, and can move both band edges.", "The remaining notes are on the crystal's structure and ground state.", "Only estimates put some other structures of this formula higher, so one may still be lower. They rest partly on a stored DFT result in the DFT code's r²SCAN, shifted by a fit to the scale of the DFT code's r²SCAN+rVV10, and partly on a structure that a learned potential relaxed, and DFT didn't.", "The ground state's band edges weren't searched for again with spin–orbit coupling, so its gap with that may be too wide."]}, "run_times": {"this_property": ["The learned potential PET-OMat, first guess at the structure, which DFT may not use (32 atoms): 10 s on 4 vCPUs (Intel Xeon).", "The learned potential PET-OMat, screening and relaxations of candidate slabs, 4 runs: from 2.6 min (at most 128 atoms, 1 face) to 7.5 min (at most 128 atoms, 13 faces) on 16 vCPUs, summing to 18 min.", "r²SCAN+rVV10 relaxation in a fixed cell, 8 runs (cell with vacuum): from 39 s (32 atoms, 4 k-points, 4 steps) to 5.5 min (96 atoms, 6 k-points, 6 steps) on 16 vCPUs (Intel Xeon), summing to 16 min.", "r²SCAN+rVV10 single point, 19 runs: from 15 s (32 atoms, 18 k-points) to 13 min (96 atoms, 21 k-points, cell with vacuum) on 16 vCPUs (Intel Xeon), summing to 39 min.", "r²SCAN+rVV10 single point with band energies, 5 runs: from 10 s (32 atoms, 9 k-points, bands at 1 k-point) to 9.7 min (96 atoms, 6 k-points, bands at 17 k-points, cell with vacuum) on 16 vCPUs (Intel Xeon), summing to 22 min.", "HSE06 single point with band energies (32 atoms, 4 k-points, bands at 2 k-points): 50 s on 32 vCPUs (Intel Xeon).", "HSE06 single point, 4 runs (cell with vacuum): from 87 s (32 atoms, 4 k-points) to 6.0 min (64 atoms, 2 k-points) on 16 vCPUs (Intel Xeon), summing to 18 min.", "Together these used 31 vCPU-hours.", "These runs were for 5 cuts of its faces together."]}}